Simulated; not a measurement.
{"formula": "Ag3VSe2S2", "space_group": "Cmm2", "property": "electric field gradients and quadrupole couplings", "method": {"name": "r²SCAN+rVV10", "program": "dft", "known_error": "In our tests on 74 crystals, 83 quadrupole couplings of various elements lay typically 10% from the measured ones, and within 25% four times in five, though small ones can be far off."}, "notes": ["The gradients are for atoms at rest. Vzz is the tensor's principal value of largest size. A coupling is the size of eQVzz/h, for the isotope's tabulated quadrupole moment Q (Stone, IAEA, INDC(NDS)-0833, 2021). A site's number counts its element's sites in the structure's order.", "The remaining notes are on the crystal's structure and ground state.", "r²SCAN+rVV10 puts Cu's and Ag's filled d levels too high, so such a compound's gap is typically 0.6 to 1.1 eV too narrow, and can close."], "caution": "Some of these results are doubtful; see the notes after them.", "structure": {"cell": {"a": 8.184, "b": 8.775, "c": 5.996}, "sites": [["Ag", "2a", 0, 0, 0], ["Ag", "4c", 0.25, 0.25, 0.5033], ["V", "2a", 0, 0, 0.4994], ["Se", "4d", 0.2411, 0, 0.7286], ["S", "4e", 0, 0.2061, 0.2837]], "relaxed_in": "r²SCAN+rVV10", "starting_structure": "a calculated one from the Open Quantum Materials Database"}, "values": {"sites": {"Ag1": {"Vzz_1e21_V_per_m2": -4.39, "asymmetry": 0.26}, "Ag2": {"Vzz_1e21_V_per_m2": -4.48, "asymmetry": 0.02}, "V": {"Vzz_1e21_V_per_m2": 0.87, "asymmetry": 0.84, "Vzz_axis": "along a", "isotope": "51V", "quadrupole_coupling_size_MHz": 1.09, "highest_NQR_line_MHz": 0.216}, "Se": {"Vzz_1e21_V_per_m2": 2.59, "asymmetry": 0.13}, "S": {"Vzz_1e21_V_per_m2": -1.53, "asymmetry": 0.04, "isotope": "33S", "quadrupole_coupling_size_MHz": 2.57, "highest_NQR_line_MHz": 1.29}}}, "ground_state": {"method": "r²SCAN+rVV10", "program": "dft", "energy_above_hull_meV_per_atom": 102, "magnetic_order": "none"}, "notes_on_the_results": {"notes": ["By Löwdin's projections, V's d orbitals hold 3.82 electrons, and dxy + dx²−y² − (dxz + dyz)/2 − dz² is −0.02, with z along the axis of Vzz. These counts move charge from anions to cations, so they compare only between sites with like neighbours, and to about 0.03 electron. A positive imbalance makes Vzz more positive, but uneven p orbitals, which aren't counted, often outweigh it.", "Where the asymmetry is near 1, Vzz's sign and axis say little."]}, "run_times": {"this_property": ["r²SCAN+rVV10 single point with electric field gradients (8 atoms, 200 k-points): 34 s on 4 vCPUs (AMD EPYC).", "r²SCAN+rVV10 single point (8 atoms, 200 k-points): 44 s on 4 vCPUs (AMD EPYC).", "Together these used 5.2 vCPU-minutes."]}}